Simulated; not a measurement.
{"formula": "TaCo4Ir", "space_group": "F-43m", "property": "Mössbauer parameters", "of": {"nucleus": "193Ir"}, "method": {"name": "r²SCAN", "program": "dft", "known_error": "In our tests its isomer shifts missed 7 measured ones by 0.12 mm/s on average, of a range of 2.5, but none was in an alloy."}, "notes": ["The parameters are for atoms at rest. They are calculated with harder PAW data than usual. Velocities are for the γ ray of 73 keV.", "The hyperfine field rests on the calculated magnetic order, leaves out its orbital and dipolar parts, which can be as large, and isn't given as a value. It has hardly been tested at this nucleus, and may be several times off.", "The isomer shift is against Ir metal, from the density at the nucleus by a straight line that is fitted to the measured shifts of 7 sites. So few sites make the known error itself unsure, and five of them are complex ions, which we calculated in salts of our own choice.", "The values leave out spin–orbit coupling.", "The remaining notes are on the crystal's structure and ground state.", "r²SCAN puts the magnetic metals Cr, Fe and Co too low in energy beside many of their compounds, so one that has been made can seem unstable, most of all where that element is among its competing phases.", "r²SCAN can give a metal moments that are too large, or that the real one lacks, and can choose the wrong order."], "values": {"sites": {"Ir": {"isomer_shift_mm_per_s": 0.2, "quadrupole_splitting_mm_per_s": 0, "contact_hyperfine_field_T": null}}}, "structure": {"cell": {"a": 6.662}, "sites": [["Ta", "4a", 0, 0, 0], ["Co", "16e", 0.6248, 0.6248, 0.6248], ["Ir", "4c", 0.25, 0.25, 0.25]], "relaxed_in": "r²SCAN", "starting_structure": "a calculated one from the Alexandria database"}, "ground_state": {"method": "r²SCAN", "program": "dft", "energy_above_hull_meV_per_atom": 16, "magnetic_order": "ferromagnetic"}, "notes_on_the_results": {"notes": ["At Ir the calculation gives a contact hyperfine field of +18.7 T, counted as positive along the crystal's net spin moment.", "By Löwdin's projections, Ir's d orbitals hold 8.02 electrons. These counts move charge from anions to cations, so they compare only between sites with like neighbours, and to about 0.03 electron."]}, "run_times": {"this_property": ["r²SCAN single point with electric field gradients, 2 runs (6 atoms, spin-polarised, 800 eV cutoff): 2.6 min (14×14×14 k-mesh) and 5.0 min (17×17×17 k-mesh) on 4 vCPUs.", "r²SCAN single point (6 atoms, 11×11×11 k-mesh, spin-polarised): 47 s on 4 vCPUs (Intel Xeon).", "Together these used 34 vCPU-minutes."]}}